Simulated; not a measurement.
{"formula": "ZnSiN2", "space_group": "Pna2_1", "property": "barrier to an ion's migration", "of": {"ion": "Zn", "charge": 2, "mechanism": "vacancy", "path": "the easiest"}, "method": {"name": "HSE06 in a supercell, on paths from nudged elastic bands in the learned potential PET-MAD", "program": "The DFT code, with UPET 0.3.1 and ASE 3.30 for the paths", "known_error": "In our tests on 21 barriers of charged defects in insulators, nearly all of them vacancies, HSE06 missed the measured one by 0.16 eV on average and was too low in 17, where r²SCAN missed by 0.13 eV."}, "notes": ["The barrier is the least energy, above the lowest form of one isolated vacancy, at which the hops that were found join into an endless path. The energy to make the vacancy, its binding to other defects, and zero-point motion are left out.", "The supercell has 64 atoms and repeats every 9.6 Å, with the crystal's lattice held. The vacancy is made by removing Zn²⁺, against a uniform background charge, so no polaron goes with it. The lattice is r²SCAN's, and HSE06's own could give another barrier. The potential has no notion of charge, so its own energies may be those of another charge.", "The potential's own values and the size corrections come from structures that the learned potential PET-MAD relaxed and DFT didn't. The potential was trained on r²SCAN, and has no notion of charge.", "Each energy has its own size correction, for the strain between the defect and its periodic copies, which the potential finds in a cell of 256 atoms. By a sum over point charges, the charge's interaction with its copies makes the barrier too high by about 0.8 eV divided by the static permittivity, which wasn't calculated.", "HSE06 samples the supercell's whole zone with one special k-point.", "Fixed settings of the search for hops, unless a run says otherwise: BFGS relaxes the defect's forms to 0.015 eV/Å or for 150 steps, whichever comes first. A band starts with 5 to 9 images between its ends, and has springs of 1 eV/Å² and the improved tangent. FIRE moves it to 0.3 eV/Å or for 25 steps, and then, with its top image climbing and looser limits for the others, to 0.04 eV/Å or for 80 steps. A band that passes a resting place is split there. A top image that hasn't settled is then moved on its own, by BFGS. A hop is given up if its ends relax to other places, if over 0.12 eV/Å is left on its top image, or if an atom jumps over 2.2 Å between images. In a larger cell BFGS relaxes each form and saddle to 0.01 eV/Å or for 110 steps, with a saddle kept from moving along its band. Any band still running 120 minutes into the search is stopped, and so is any relaxation at 180 minutes.", "Fixed settings of DFT's correction of a hop: it takes up to 10 quasi-Newton steps, which start from the potential's force constants and move no atom over 0.2 Å. They end once the next is predicted to change the energy by under 0.02 eV, or 0.06 after the last that is allowed, and that change is added. A saddle whose first forces reach 0.15 eV/Å (rms) is also tested by a step off it, if any step is left. HSE06 takes its own such steps after the semilocal functional's, from that one's geometry and force constants wherever it has settled the cell.", "The remaining notes are on the crystal's structure and ground state.", "The gap in r²SCAN is typically 20 to 30% too narrow, by our tests."], "caution": "Some of these results are doubtful; see the notes after them.", "structure": {"cell": {"a": 5.235, "b": 6.254, "c": 5.022}, "sites": [["Zn", "4a", 0.0836, 0.1245, 0], ["Si", "4a", 0.0727, 0.6251, 0.001], ["N", "4a", 0.0555, 0.5988, 0.3469], ["N", "4a", 0.1077, 0.1519, 0.4055]], "relaxed_in": "r²SCAN", "starting_structure": "a calculated one from the Materials Project"}, "values": {"barrier_eV": 0.89, "path_crosses_the_crystal": "along a", "hops_calculated_in_DFT": [{"between": "two Zn sites", "length_Å": 3.05, "direction": "along ⟨210⟩", "saddle_above_the_lowest_form_eV": 0.89}, {"between": "two Zn sites", "length_Å": 3.08, "saddle_above_the_lowest_form_eV": 1.11}], "neighbours_of_the_moving_ion": {"at_the_limiting_saddle": "1 N at 1.88 Å, 4 more N at 2.25 to 2.40 Å and 2 Si at 2.51 to 2.67 Å", "nearest_other_atom_there": "N at 2.80 Å", "nearest_N_there_had_they_not_moved": "1.75 Å", "nearest_N_when_it_is_on_its_lattice_site": "4 at 2.04 Å"}, "size_correction_in_the_barrier_eV": -0.09, "by_the_learned_potential_alone": {"barrier_eV": 0.89, "energies_along_the_limiting_hop_without_size_correction_eV": [0.0, 0.38, 0.81, 0.98, 0.7, 0.29, 0.0], "limiting_hop_bows_by_Å": 0.4}}, "ground_state": {"method": "r²SCAN", "program": "dft", "energy_above_hull_meV_per_atom": 0, "magnetic_order": "none"}, "notes_on_the_results": {"notes": ["For comparison, r²SCAN by the DFT code puts the limiting saddle 0.91 eV above the same form of the vacancy, with the same correction for the cell's size, where HSE06 has 0.89. The semilocal functional's forces were already small for the vacancy and the saddle, which it left as the potential had relaxed them.", "On the vacancy as the potential had relaxed it, HSE06 found forces of 0.13 eV/Å (rms), and took 1 step, which moved atoms by up to 0.04 Å. On the saddle as the potential had relaxed it, HSE06 found forces of 0.13 eV/Å (rms), and took 1 step, which moved atoms by up to 0.02 Å.", "HSE06's barrier was sought only for the easiest path. In the semilocal functional, the easiest path takes 0.91 eV, and joining hops into one network in all three directions takes 1.10 eV, by a calculation that rests partly on structures which only the potential relaxed.", "In the supercell the potential has 0.98 eV for the saddle that limits its own easiest path, and on the same structures, with no atom moved, a second potential, PET-OMat, has 0.99 eV.", "The search follows a limited number of forms and hops, and can miss a lower path. Of 4 candidate hops, 2 were followed to a saddle."]}, "run_times": {"this_property": ["HSE06 single point, 7 runs: from 12 s (16 atoms, 3×3×3 k-mesh) to 43 s (63 atoms, 1 k-point, charged cell) on 16 vCPUs, summing to 3.3 min.", "r²SCAN single point, 4 runs: from 4 s (16 atoms, 3×3×3 k-mesh) to 8 s (63 atoms, 1 k-point, charged cell) on 4 vCPUs (AMD EPYC), summing to 27 s.", "The learned potential PET-MAD, relaxations and nudged elastic bands for a vacancy's hops (63 atoms, at least 2 paths, minima and saddles relaxed again with 255 atoms): 96 s on 16 vCPUs (Intel Xeon).", "The learned potential PET-MAD, finite-difference Hessian to precondition DFT's steps, 3 runs (63 atoms): 40 to 44 s each on 4 vCPUs (AMD EPYC), summing to 2.1 min.", "Together these used 88 vCPU-minutes."]}}